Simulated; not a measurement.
{"fragment": "cyclo[C(CH3)CH2CHCHCHCH]", "formula": "C7H9", "face": "Mo(110)", "about": "Part of a network of reactions for the thermal atomic layer deposition of Mo on itself. The slab was cut from the crystal at rev-vdW-DF2's lattice (a = 3.149 Å), and is 6.7 Å thick, with its lowest 50% of atoms held. In rev-vdW-DF2's tests of this slab with Cl, CO and an adatom, a finer k-mesh than the energies' moved an energy of adsorption by up to 0.03 eV (1.5%), a wider cell (where the site was the same) by 0.02 eV (0.8%), and more held layers by 0.02 eV (0.9%), where the percentages are of those energies' mean size. ", "method": "Plane-wave PAW DFT. rev-vdW-DF2 made the structures and vibrations, from starts that learned potentials proposed, and r²SCAN+rVV10, optB88-vdW and RPBE are single points on those structures. optB88-vdW is close kin to rev-vdW-DF2, so their agreement shows little, and RPBE has no dispersion, so it binds large fragments too weakly. A star marks what is adsorbed. Each fragment is alone in its cell on a clean face, where a film that grows is crowded and rough. Energies are electronic, with no zero-point energy unless they say so. The slab is Mo64, with its lowest 32 atoms held, in a cell of 1.12 nm² by 25 Å, with a dipole correction. Its k-mesh is 2×2 shifted for structures and 3×3 for energies, which are extrapolated from a Gaussian smearing of 0.2 eV. Each energy had a search for lower electronic states. rev-vdW-DF2's also tested for a magnet, and the other methods have spin only where it found one. Free molecules and solids were relaxed in rev-vdW-DF2 too, in cells and meshes of their own, and each method has one cutoff for them and the slab. Atoms count as bonded within 1.22 times the sum of their covalent radii plus 0.1 Å, and hollows of different stacking aren't told apart. Wavenumbers are with the slab held still, so by the reduced mass the stretch of a bond to one of its atoms is too low, by up to about half where that atom is much the lighter.", "search": "The learned potential PET-MAD relaxed 112 starts, which were made by docking it at random sites. It then tried 96 changes to the lowest. Another learned potential relaxed 144 more starts. DFT relaxed 5 of the proposed structures.", "known_errors": ["Against 9 binding energies of H, O and small molecules on Ru, Rh and Ir, derived from measurements, the mean absolute error was 0.33 eV (29% of the mean size) in rev-vdW-DF2, 0.49 (43%) in r²SCAN+rVV10, 0.33 (29%) in optB88-vdW and 0.29 (25%) in RPBE. In rev-vdW-DF2, all of them were too strong. RPBE's error is mostly that of NH₃ and two alkanes, which it binds too weakly or not at all. In rev-vdW-DF2, 7 differences between them of over 0.2 eV (0.61 on average) were 25% off, and 100% had the right sign. So rev-vdW-DF2 missed our pass mark (0.2 eV and 25%, with differences under 50% off and 85% right in sign). Trends between faces are barely tested. No measured case had a halogen, a precursor or a large ligand, or was on Mo or a compound.", "A random 75 early fragments were searched again, about three times as hard and from another seed. In rev-vdW-DF2 that found a state over 0.1 eV lower (3% of a mean formation energy) in 6 of them, by at most 0.8 eV. The larger ones among them had had about 50 to 65 starts on PET-MAD, where later ones have 112."], "first_starts_that_became_something_else_on_PET-MAD": {"cyclo[C(CH3)CCHCHCHCH2]* + H*": 6, "cyclo[C(CH3)CH2CHCHCCH]* + H*": 4, "cyclo[C(CH3)CH2CCHCHCH]* + H*": 4, "cyclo[C(CH3)CH2CHCCHCH]* + H*": 3, "others": 1}, "formation_energy_eV": {"reaction": "7 CH4(g) → cyclo[C(CH3)CH2CHCHCHCH]* + 9.5 H2(g)", "rev-vdW-DF2": 4.52, "r²SCAN+rVV10": 5.15, "optB88-vdW": 4.69, "RPBE": 7.27, "range": "2.75 eV, 51% of their mean size (0.63 eV without RPBE)", "signs": "agree"}, "in_rev-vdW-DF2": {"bonded": "C to 1 Mo (×5); C to 2 Mo; H to 1 Mo", "bonds_to_the_slab_Å": {"C5–Mo(s)": [2.46], "C6–Mo(s)": [2.26], "C8–Mo(s)": [2.47], "C10–Mo(s)": [2.22], "C12–Mo(s)": [2.4, 2.58], "C14–Mo(s)": [2.38], "H15–Mo(s)": [1.98]}, "own_bonds_Å": {"C1–C5": 1.51, "C5–C6": 1.43, "C6–C8": 1.45, "C8–C10": 1.45, "C10–C12": 1.45, "C5–C14": 1.51, "C12–C14": 1.52, "C14–H15": 1.18}, "bader_charge_e": -0.97, "bader_charges_e": {"C1": -0.02, "C5": -0.17, "C6": -0.17, "C8": -0.23, "C10": -0.18, "C12": -0.25, "C14": -0.08}, "work_function_eV": {"clean": 4.84, "with_it": 3.86}, "d_band_centre_of_the_bonded_atoms_when_clean_eV": -0.21, "largest_move_of_a_slab_atom_Å": 0.11, "wavenumbers_cm-1": "68 93 125 175 212 262 281 300 341 379 465 489 532 568 650 677 717 805 842 870 897 920 956 975 1004 1034 1058 1087 1122 1212 1231 1287 1331 1338 1355 1376 1400 1471 1584 2061 2606 2818 2843 2901 2964 3012 3057 3065", "poses_and_their_eV_above_it_on_the_structures_mesh": [["C to 1 Mo (×5); C to 2 Mo; H to 1 Mo", 0.0], ["C to 1 Mo (×4); C to 2 Mo (×2); H to 1 Mo", 0.0], ["C to 2 Mo (×2); C to 1 Mo (×4); H to 1 Mo", 0.03], ["C to 1 Mo (×4); C to 2 Mo; H to 1 Mo", 0.06], ["C to 1 Mo (×4); H to 1 Mo (×2); C to 2 Mo (×3)", 0.11]], "structure_Å": "C1 0.00 0.00 2.80; H2 -0.08 1.09 2.88; H3 0.93 -0.25 2.21; H4 0.25 -0.41 3.80; C5 -1.26 -0.63 2.25; C6 -2.47 0.13 2.30; H7 -2.46 1.14 2.72; C8 -3.73 -0.53 2.07; H9 -4.64 0.08 2.30; C10 -3.88 -1.96 2.26; H11 -4.77 -2.36 2.74; C12 -2.68 -2.76 2.12; H13 -2.76 -3.80 2.50; C14 -1.35 -2.13 2.46; H15 -0.44 -2.68 1.94; H16 -1.04 -2.40 3.49; Mo(s) -2.05 0.22 0.08; Mo(s) -4.85 0.27 0.01; Mo(s) -3.86 -2.35 0.07; Mo(s) -1.13 -2.38 0.10"}, "run_times": ["a search for a fragment's poses with the learned potential PET-MAD (80 atoms): 511 s on 16 vCPUs (AMD EPYC).", "relaxations with a learned potential, and not DFT (80 atoms): 24 s on one shared H100.", "rev-vdW-DF2 relaxation of a slab, 6 runs (64 to 80 atoms): 29 to 416 s each on 16 vCPUs (AMD EPYC).", "rev-vdW-DF2 single point on a slab, with a search for lower electronic states, 4 runs (64 to 80 atoms): 20 to 481 s each on 16 vCPUs (AMD EPYC).", "r²SCAN+rVV10 single point on a slab, with a search for lower electronic states, 2 runs (64 to 80 atoms): 166 to 233 s each on 16 vCPUs (AMD EPYC).", "optB88-vdW single point on a slab, with a search for lower electronic states, 2 runs (64 to 80 atoms): 41 to 78 s each on 16 vCPUs (AMD EPYC).", "RPBE single point on a slab, with a search for lower electronic states, 2 runs (64 to 80 atoms): 45 to 77 s each on 16 vCPUs (AMD EPYC).", "rev-vdW-DF2 force constants of an adsorbate by finite differences in the DFT code, 3 runs (80 atoms): 658 to 857 s each on 16 vCPUs (AMD EPYC)."]}